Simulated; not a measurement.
{"formula": "Na2MnF5", "space_group": "P2_1/c", "property": "infrared spectrum", "method": {"name": "r²SCAN+U (U = 1.7 eV on Mn), from the harmonic vibrations at Γ and the Born charges, with those charges from Berry phases, and with the electronic permittivity in HSE06", "program": "dft", "known_error": "In our tests of r²SCAN on 200 measured infrared and Raman lines of 41 crystals, half of the frequencies were within 1.6% and nine in ten within 7%, soft ones worst, but no intensity was compared with a measurement; none of those tests was on a magnet."}, "notes": ["In our tests HSE06's electronic permittivity was 5% below the measured one in MnO, and 7 to 25% below PBEsol+U's in four oxides.", "By symmetry, the optical modes are 21Ag + 21Bg, seen in Raman spectra alone; and 26Au + 25Bu, seen in infrared spectra alone.", "Only a few kinds of bond are examined in naming a mode's motion, so it may also stretch others.", "The lines are at their harmonic, transverse frequencies. Stability away from Γ wasn't calculated. Intensities are areas, averaged over directions and for a mole of the formula as it's written. A relative one has the largest as 100, and is null where symmetry forbids the line. Brackets give the direction of the field that is absorbed. Only the main shares of the kinetic energy are given.", "The remaining notes are on the crystal's structure and ground state.", "In our tests on five chlorides and bromides, the gap in r²SCAN with a U was up to 1.5 eV too narrow. We have tested no fluoride, whose gap may be several eV too narrow.", "r²SCAN+U can choose the wrong magnetic order, or give one to a crystal that really has none."], "caution": "Some of these results are doubtful; see the notes after them.", "structure": {"cell": {"a": 7.704, "b": 5.21, "c": 10.801, "beta": 108.87}, "sites": [["Na", "4e", 0.1503, 0.0145, 0.3698], ["Na", "4e", 0.3443, 0.5637, 0.182], ["Mn", "2a", 0, 0, 0], ["Mn", "2b", 0.5, 0, 0], ["F", "4e", 0.0504, 0.6501, 0.6675], ["F", "4e", 0.11, 0.1973, 0.5728], ["F", "4e", 0.2503, 0.6709, 0.5027], ["F", "4e", 0.3787, 0.2147, 0.8615], ["F", "4e", 0.4957, 0.749, 0.8767]], "relaxed_in": "r²SCAN+U (U = 1.7 eV on Mn)", "starting_structure": "a calculated one from the Materials Project"}, "values": {"infrared_active_lines": 51, "strongest_line_cm-1": 564, "its_intensity_km_per_mol": 216, "total_intensity_km_per_mol": 1671, "highest_polar_longitudinal_frequency_cm-1": 669, "lines": [{"frequency_cm-1": 52, "symmetry": "Au (∥ b)", "relative_intensity": 0, "raman_active": false, "kinetic_energy": "F 58%, Mn 34%"}, {"frequency_cm-1": 62, "symmetry": "Bg", "relative_intensity": null, "raman_active": true, "kinetic_energy": "F 75%, Na 25%"}, {"frequency_cm-1": 63, "symmetry": "Bu (⊥ b)", "relative_intensity": 4, "raman_active": false, "kinetic_energy": "F 53%, Mn 32%"}, {"frequency_cm-1": 72, "symmetry": "Bu (⊥ b)", "relative_intensity": 18, "raman_active": false, "kinetic_energy": "F 52%, Na 25%, Mn 23%"}, {"frequency_cm-1": 73, "symmetry": "Ag", "relative_intensity": null, "raman_active": true, "kinetic_energy": "F 69%, Na 31%"}, {"frequency_cm-1": 74, "symmetry": "Au (∥ b)", "relative_intensity": 0, "raman_active": false, "kinetic_energy": "F 44%, Na 33%, Mn 22%"}, {"frequency_cm-1": 79, "symmetry": "Bg", "relative_intensity": null, "raman_active": true, "kinetic_energy": "Na 58%, F 42%"}, {"frequency_cm-1": 91, "symmetry": "Au (∥ b)", "relative_intensity": 3, "raman_active": false, "kinetic_energy": "F 59%, Mn 28%"}, {"frequency_cm-1": 92, "symmetry": "Ag", "relative_intensity": null, "raman_active": true, "kinetic_energy": "F 75%, Na 25%"}, {"frequency_cm-1": 97, "symmetry": "Bu (⊥ b)", "relative_intensity": 0, "raman_active": false, "kinetic_energy": "F 54%, Mn 35%"}, {"frequency_cm-1": 98, "symmetry": "Ag", "relative_intensity": null, "raman_active": true, "kinetic_energy": "F 72%, Na 28%"}, {"frequency_cm-1": 113, "symmetry": "Ag", "relative_intensity": null, "raman_active": true, "kinetic_energy": "F 62%, Na 38%"}, {"frequency_cm-1": 117, "symmetry": "Au (∥ b)", "relative_intensity": 0, "raman_active": false, "kinetic_energy": "Na 57%, F 33%"}, {"frequency_cm-1": 119, "symmetry": "Bu (⊥ b)", "relative_intensity": 1, "raman_active": false, "kinetic_energy": "Na 59%, F 40%"}, {"frequency_cm-1": 121, "symmetry": "Bg", "relative_intensity": null, "raman_active": true, "kinetic_energy": "F 82%, Na 18%"}, {"frequency_cm-1": 129, "symmetry": "Bg", "relative_intensity": null, "raman_active": true, "kinetic_energy": "F 78%, Na 22%"}, {"frequency_cm-1": 129, "symmetry": "Au (∥ b)", "relative_intensity": 0, "raman_active": false, "kinetic_energy": "F 48%, Mn 41%"}, {"frequency_cm-1": 142, "symmetry": "Ag", "relative_intensity": null, "raman_active": true, "kinetic_energy": "Na 68%, F 32%"}, {"frequency_cm-1": 142, "symmetry": "Bg", "relative_intensity": null, "raman_active": true, "kinetic_energy": "F 85%, Na 15%"}, {"frequency_cm-1": 149, "symmetry": "Au (∥ b)", "relative_intensity": 1, "raman_active": false, "kinetic_energy": "Na 54%, F 45%"}, {"frequency_cm-1": 154, "symmetry": "Ag", "relative_intensity": null, "raman_active": true, "kinetic_energy": "F 88%"}, {"frequency_cm-1": 158, "symmetry": "Au (∥ b)", "relative_intensity": 4, "raman_active": false, "kinetic_energy": "F 45%, Na 32%, Mn 23%"}, {"frequency_cm-1": 163, "symmetry": "Bu (⊥ b)", "relative_intensity": 4, "raman_active": false, "kinetic_energy": "F 52%, Mn 26%, Na 22%"}, {"frequency_cm-1": 166, "symmetry": "Bu (⊥ b)", "relative_intensity": 21, "raman_active": false, "kinetic_energy": "Na 53%, F 28%, Mn 19%"}, {"frequency_cm-1": 166, "symmetry": "Bg", "relative_intensity": null, "raman_active": true, "kinetic_energy": "F 57%, Na 43%"}, {"frequency_cm-1": 166, "symmetry": "Au (∥ b)", "relative_intensity": 10, "raman_active": false, "kinetic_energy": "Na 53%, F 39%"}, {"frequency_cm-1": 169, "symmetry": "Bg", "relative_intensity": null, "raman_active": true, "kinetic_energy": "F 63%, Na 37%"}, {"frequency_cm-1": 171, "symmetry": "Ag", "relative_intensity": null, "raman_active": true, "kinetic_energy": "F 69%, Na 31%"}, {"frequency_cm-1": 171, "symmetry": "Au (∥ b)", "relative_intensity": 0, "raman_active": false, "kinetic_energy": "F 51%, Na 35%"}, {"frequency_cm-1": 179, "symmetry": "Bu (⊥ b)", "relative_intensity": 4, "raman_active": false, "kinetic_energy": "Na 74%, F 24%"}, {"frequency_cm-1": 180, "symmetry": "Bu (⊥ b)", "relative_intensity": 4, "raman_active": false, "kinetic_energy": "F 64%, Na 18%, Mn 18%"}, {"frequency_cm-1": 192, "symmetry": "Au (∥ b)", "relative_intensity": 2, "raman_active": false, "kinetic_energy": "Na 55%, F 27%, Mn 17%"}, {"frequency_cm-1": 193, "symmetry": "Ag", "relative_intensity": null, "raman_active": true, "kinetic_energy": "Na 57%, F 43%"}, {"frequency_cm-1": 196, "symmetry": "Bg", "relative_intensity": null, "raman_active": true, "kinetic_energy": "F 60%, Na 40%"}, {"frequency_cm-1": 197, "symmetry": "Ag", "relative_intensity": null, "raman_active": true, "kinetic_energy": "Na 55%, F 45%"}, {"frequency_cm-1": 197, "symmetry": "Au (∥ b)", "relative_intensity": 0, "raman_active": false, "kinetic_energy": "F 70%, Na 27%"}, {"frequency_cm-1": 197, "symmetry": "Bu (⊥ b)", "relative_intensity": 3, "raman_active": false, "kinetic_energy": "F 64%, Na 31%"}, {"frequency_cm-1": 201, "symmetry": "Bg", "relative_intensity": null, "raman_active": true, "kinetic_energy": "Na 81%, F 19%"}, {"frequency_cm-1": 207, "symmetry": "Ag", "relative_intensity": null, "raman_active": true, "kinetic_energy": "Na 63%, F 37%"}, {"frequency_cm-1": 209, "symmetry": "Bu (⊥ b)", "relative_intensity": 10, "raman_active": false, "kinetic_energy": "F 52%, Na 39%"}, {"frequency_cm-1": 212, "symmetry": "Au (∥ b)", "relative_intensity": 18, "raman_active": false, "kinetic_energy": "F 51%, Na 44%"}, {"frequency_cm-1": 215, "symmetry": "Ag", "relative_intensity": null, "raman_active": true, "kinetic_energy": "Na 61%, F 39%"}, {"frequency_cm-1": 216, "symmetry": "Bu (⊥ b)", "relative_intensity": 7, "raman_active": false, "kinetic_energy": "F 44%, Na 42%"}, {"frequency_cm-1": 217, "symmetry": "Bg", "relative_intensity": null, "raman_active": true, "kinetic_energy": "Na 54%, F 46%"}, {"frequency_cm-1": 229, "symmetry": "Bg", "relative_intensity": null, "raman_active": true, "kinetic_energy": "Na 78%, F 22%"}, {"frequency_cm-1": 235, "symmetry": "Bg", "relative_intensity": null, "raman_active": true, "kinetic_energy": "Na 65%, F 35%"}, {"frequency_cm-1": 235, "symmetry": "Bu (⊥ b)", "relative_intensity": 16, "raman_active": false, "kinetic_energy": "F 75%, Na 18%"}, {"frequency_cm-1": 235, "symmetry": "Au (∥ b)", "relative_intensity": 24, "raman_active": false, "kinetic_energy": "F 44%, Na 35%, Mn 21%"}, {"frequency_cm-1": 239, "symmetry": "Bu (⊥ b)", "relative_intensity": 85, "raman_active": false, "kinetic_energy": "F 46%, Mn 42%"}, {"frequency_cm-1": 240, "symmetry": "Au (∥ b)", "relative_intensity": 0, "raman_active": false, "kinetic_energy": "F 65%, Mn 31%"}, {"frequency_cm-1": 243, "symmetry": "Au (∥ b)", "relative_intensity": 3, "raman_active": false, "kinetic_energy": "F 63%, Mn 30%"}, {"frequency_cm-1": 246, "symmetry": "Bu (⊥ b)", "relative_intensity": 36, "raman_active": false, "kinetic_energy": "Na 49%, F 37%"}, {"frequency_cm-1": 246, "symmetry": "Ag", "relative_intensity": null, "raman_active": true, "kinetic_energy": "Na 64%, F 36%"}, {"frequency_cm-1": 258, "symmetry": "Bu (⊥ b)", "relative_intensity": 1, "raman_active": false, "kinetic_energy": "F 59%, Na 35%"}, {"frequency_cm-1": 266, "symmetry": "Ag", "relative_intensity": null, "raman_active": true, "kinetic_energy": "F 70%, Na 30%"}, {"frequency_cm-1": 268, "symmetry": "Au (∥ b)", "relative_intensity": 0, "raman_active": false, "kinetic_energy": "Na 55%, F 43%"}, {"frequency_cm-1": 270, "symmetry": "Bg", "relative_intensity": null, "raman_active": true, "kinetic_energy": "F 84%, Na 16%"}, {"frequency_cm-1": 279, "symmetry": "Ag", "relative_intensity": null, "raman_active": true, "kinetic_energy": "F 86%"}, {"frequency_cm-1": 282, "symmetry": "Au (∥ b)", "relative_intensity": 6, "raman_active": false, "kinetic_energy": "F 78%"}, {"frequency_cm-1": 282, "symmetry": "Bg", "relative_intensity": null, "raman_active": true, "kinetic_energy": "F 88%"}, {"frequency_cm-1": 288, "symmetry": "Bu (⊥ b)", "relative_intensity": 7, "raman_active": false, "kinetic_energy": "F 76%, Na 15%"}, {"frequency_cm-1": 289, "symmetry": "Bu (⊥ b)", "relative_intensity": 4, "raman_active": false, "kinetic_energy": "F 73%, Mn 16%"}, {"frequency_cm-1": 294, "symmetry": "Au (∥ b)", "relative_intensity": 6, "raman_active": false, "kinetic_energy": "F 71%, Na 21%"}, {"frequency_cm-1": 314, "symmetry": "Bg", "relative_intensity": null, "raman_active": true, "kinetic_energy": "F 97%"}, {"frequency_cm-1": 315, "symmetry": "Ag", "relative_intensity": null, "raman_active": true, "kinetic_energy": "F 93%"}, {"frequency_cm-1": 318, "symmetry": "Au (∥ b)", "relative_intensity": 9, "raman_active": false, "kinetic_energy": "F 80%"}, {"frequency_cm-1": 322, "symmetry": "Bg", "relative_intensity": null, "raman_active": true, "kinetic_energy": "F 91%"}, {"frequency_cm-1": 324, "symmetry": "Ag", "relative_intensity": null, "raman_active": true, "kinetic_energy": "F 95%"}, {"frequency_cm-1": 328, "symmetry": "Bu (⊥ b)", "relative_intensity": 5, "raman_active": false, "kinetic_energy": "F 75%, Mn 18%"}, {"frequency_cm-1": 331, "symmetry": "Bu (⊥ b)", "relative_intensity": 7, "raman_active": false, "kinetic_energy": "F 76%, Mn 16%"}, {"frequency_cm-1": 333, "symmetry": "Au (∥ b)", "relative_intensity": 1, "raman_active": false, "kinetic_energy": "F 82%"}, {"frequency_cm-1": 355, "symmetry": "Ag", "relative_intensity": null, "raman_active": true, "kinetic_energy": "F 95%", "motion": "stretches Mn–F"}, {"frequency_cm-1": 355, "symmetry": "Au (∥ b)", "relative_intensity": 21, "raman_active": false, "kinetic_energy": "Mn 62%, F 34%", "motion": "stretches Mn–F"}, {"frequency_cm-1": 357, "symmetry": "Bu (⊥ b)", "relative_intensity": 4, "raman_active": false, "kinetic_energy": "Mn 58%, F 37%"}, {"frequency_cm-1": 370, "symmetry": "Bu (⊥ b)", "relative_intensity": 59, "raman_active": false, "kinetic_energy": "F 91%", "motion": "stretches Mn–F"}, {"frequency_cm-1": 370, "symmetry": "Au (∥ b)", "relative_intensity": 0, "raman_active": false, "kinetic_energy": "F 92%", "motion": "stretches Mn–F"}, {"frequency_cm-1": 372, "symmetry": "Bg", "relative_intensity": null, "raman_active": true, "kinetic_energy": "F 85%, Na 15%", "motion": "stretches Mn–F"}, {"frequency_cm-1": 380, "symmetry": "Ag", "relative_intensity": null, "raman_active": true, "kinetic_energy": "F 97%", "motion": "stretches Mn–F"}, {"frequency_cm-1": 390, "symmetry": "Bg", "relative_intensity": null, "raman_active": true, "kinetic_energy": "F 98%", "motion": "stretches Mn–F"}, {"frequency_cm-1": 403, "symmetry": "Ag", "relative_intensity": null, "raman_active": true, "kinetic_energy": "F 99%", "motion": "stretches Mn–F"}, {"frequency_cm-1": 423, "symmetry": "Bg", "relative_intensity": null, "raman_active": true, "kinetic_energy": "F 95%", "motion": "stretches Mn–F"}, {"frequency_cm-1": 524, "symmetry": "Bu (⊥ b)", "relative_intensity": 84, "raman_active": false, "kinetic_energy": "F 57%, Mn 42%", "motion": "stretches Mn–F"}, {"frequency_cm-1": 545, "symmetry": "Ag", "relative_intensity": null, "raman_active": true, "kinetic_energy": "F 100%", "motion": "stretches Mn–F"}, {"frequency_cm-1": 546, "symmetry": "Au (∥ b)", "relative_intensity": 0, "raman_active": false, "kinetic_energy": "F 58%, Mn 42%", "motion": "stretches Mn–F"}, {"frequency_cm-1": 548, "symmetry": "Bg", "relative_intensity": null, "raman_active": true, "kinetic_energy": "F 99%", "motion": "stretches Mn–F"}, {"frequency_cm-1": 548, "symmetry": "Ag", "relative_intensity": null, "raman_active": true, "kinetic_energy": "F 99%", "motion": "stretches Mn–F"}, {"frequency_cm-1": 550, "symmetry": "Bg", "relative_intensity": null, "raman_active": true, "kinetic_energy": "F 98%", "motion": "stretches Mn–F"}, {"frequency_cm-1": 564, "symmetry": "Au (∥ b)", "relative_intensity": 100, "raman_active": false, "kinetic_energy": "F 58%, Mn 42%", "motion": "stretches Mn–F"}, {"frequency_cm-1": 568, "symmetry": "Bu (⊥ b)", "relative_intensity": 18, "raman_active": false, "kinetic_energy": "F 59%, Mn 41%", "motion": "stretches Mn–F"}, {"frequency_cm-1": 582, "symmetry": "Bu (⊥ b)", "relative_intensity": 93, "raman_active": false, "kinetic_energy": "F 57%, Mn 42%", "motion": "stretches Mn–F"}, {"frequency_cm-1": 588, "symmetry": "Au (∥ b)", "relative_intensity": 51, "raman_active": false, "kinetic_energy": "F 58%, Mn 41%", "motion": "stretches Mn–F"}, {"frequency_cm-1": 604, "symmetry": "Bu (⊥ b)", "relative_intensity": 6, "raman_active": false, "kinetic_energy": "F 59%, Mn 41%", "motion": "stretches Mn–F"}, {"frequency_cm-1": 645, "symmetry": "Au (∥ b)", "relative_intensity": 11, "raman_active": false, "kinetic_energy": "F 58%, Mn 41%", "motion": "stretches Mn–F"}]}, "ground_state": {"method": "r²SCAN+U", "program": "dft", "energy_above_hull_meV_per_atom": 0, "magnetic_order": "antiferromagnetic"}, "notes_on_the_results": {"notes": ["The second strongest line, at 582 cm⁻¹, is 93% as strong as the strongest, so a small error could make them change places.", "The Born charges, as means over directions and each element's atoms, are 1.10 for Na, 2.86 for Mn and −1.01 for F. A line's dipole needn't follow from the mean Born charges, since their principal values run from −1.71 to −0.60 for F."]}, "run_times": {"this_property": ["r²SCAN+U finite-difference Γ-point phonons with their ground state (32 atoms, 36 k-points, spin-polarised): 32 min on 16 vCPUs (Intel Xeon).", "r²SCAN+U single point with Berry-phase polarisation, 49 runs (32 atoms, 72 k-points, spin-polarised): 19 s to 2.4 min each on 16 vCPUs, summing to 42 min.", "HSE06 single point (32 atoms, 12 k-points, spin-polarised): 6.0 min on 16 vCPUs (Intel Xeon).", "HSE06 DFPT permittivity and Born charges with their ground state (32 atoms, 12 k-points, further k-points of its own for the field's response, spin-polarised): 13 min on 32 vCPUs (Intel Xeon).", "Together these used 28 vCPU-hours."]}}